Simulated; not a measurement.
{"formula": "Yb2Co3Ga9", "space_group": "Cmcm", "property": "orbital make-up of the electronic states", "method": {"name": "r²SCAN, with Löwdin's projections of the states", "program": "our DFT code", "known_error": "In our tests on 61 crystals, our DFT code and VASP agreed within 0.05 eV on a centre and 1 point on a share nine times in ten, but another choice of orbitals often changes a share by 10 to 60% of itself, and typically moves a centre by 0.1 eV, or by 0.3 for an early metal's d and 0.7 for a metal's p."}, "notes": ["Our DFT code projects the states on free atoms' orbitals, made orthogonal by Löwdin's method, and our own script averages over energy, so counts and shares are approximate.", "A shell's centre is the mean energy of the middle 80% of its filled states, over all its element's atoms, and its marks are the means around their 10% and 90% points. Its count includes its share of the bonds, so a formally empty shell has one too.", "Energies are from the Fermi level, and states are counted down to −12 eV, or −17 for Yb 5d, Ga 4s and Ga 4p. A shell may have gaps between its marks, so its centre is a mean and needn't be a level. Weight in a distant band can pull a mark far out, and the centre too.", "Densities of states are of both spins, and are converged to about 5%, except beside narrow peaks and in dips. Those at the Fermi level are averaged over about 0.1 eV, so beside a steep edge they take in its tail.", "The rest of the states lies in shells that aren't named, such as most elements' outer s, or in no orbital, as between the atoms. Most metals' empty p shells aren't projected on, so their neighbours' counts and shares take in part of that weight.", "The d shell of Yb is wide enough to take in part of the neighbours' states, so its weight in the filled states and at the Fermi level can be too high.", "These states are calculated without spin–orbit coupling, which would split Yb 4f.", "The remaining notes are on the crystal's structure and ground state.", "r²SCAN binds trivalent Yb too weakly, by about 0.6 eV for each Yb atom beyond its usual error, and divalent YbCl₂ by 0.4, in our tests against measurement. It also puts Yb's filled 4f levels too high, which narrows the gap of a compound of divalent Yb or closes it. r²SCAN puts the magnetic metals Cr, Fe and Co too low in energy beside many of their compounds, so one that has been made can seem unstable, most of all where that element is among its competing phases."], "caution": "The crystal's structure or ground state is in some doubt; see the notes after the results.", "structure": {"cell": {"a": 12.51, "b": 7.268, "c": 9.437}, "sites": [["Yb", "8g", 0.165, 0.1666, 0.25], ["Co", "4a", 0, 0, 0], ["Co", "8e", 0.3288, 0, 0], ["Ga", "4c", 0, 0.8789, 0.25], ["Ga", "8f", 0, 0.3361, 0.0598], ["Ga", "8g", 0.1079, 0.5579, 0.25], ["Ga", "16h", 0.1656, 0.1684, 0.5679]], "relaxed_in": "r²SCAN", "starting_structure": "a calculated one from the Materials Project"}, "values": {"filled_shells": {"Yb 5d": {"electrons_per_atom": 2.3, "centre_eV": -3.63, "lower_mark_eV": -8.7, "upper_mark_eV": -0.6}, "Yb 4f": {"electrons_per_atom": 13.7, "centre_eV": -0.34, "lower_mark_eV": -0.5, "upper_mark_eV": -0.2}, "Co 3d": {"electrons_per_atom": 8.0, "centre_eV": -1.46, "lower_mark_eV": -3.1, "upper_mark_eV": -0.6}, "Ga 4s": {"electrons_per_atom": 1.0, "centre_eV": -6.58, "lower_mark_eV": -10.3, "upper_mark_eV": -2.6}, "Ga 4p": {"electrons_per_atom": 2.1, "centre_eV": -3.68, "lower_mark_eV": -8.6, "upper_mark_eV": -0.8}}, "states_at_the_fermi_level_per_eV_per_atom": 0.64, "mean_states_per_eV_per_atom_in_ranges_from_the_fermi_level": {"−1.5 to 0 eV": 2.26, "−0.3 to 0 eV": 1.88, "0 to 0.3 eV": 0.49, "0 to 1.5 eV": 0.31}, "shares_at_the_fermi_level_percent": {"Co 3d": 32, "Yb 4f": 27, "Ga 4p": 24, "Yb 5d": 11, "Ga 4s": 3, "the rest": 2}, "states_at_the_fermi_level_per_eV_per_atom_of_its_element": {"Yb 5d": 0.51, "Yb 4f": 1.23, "Co 3d": 0.97, "Ga 4s": 0.029, "Ga 4p": 0.24}}, "ground_state": {"method": "r²SCAN", "program": "our DFT code", "energy_above_hull_meV_per_atom": 5, "magnetic_order": "none"}, "notes_on_the_results": {"notes": ["Within 1.5 eV of the Fermi level the density of states, per eV and atom and averaged over about 0.1 eV, is highest (8.08) at −0.35 eV. It stays above half of that from −0.42 to −0.23 eV. Within 1.5 eV of the Fermi level it is lowest (0.079) at +0.95 eV.", "The remaining notes are on the crystal's structure and ground state.", "Spin–orbit coupling takes the ground state's density of states at the Fermi level from 0.64 to 1.08 per eV per atom. So large a change may come from a sharp peak, and is then unreliable."]}, "run_times": {"this_property": ["Our DFT code, r²SCAN single point with density of states (28 atoms, 144 k-points, 847-point k-mesh for the density of states): 5.2 min on 16 vCPUs (Intel Xeon)."]}}